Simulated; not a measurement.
{"formula": "Au2Al", "space_group": "I4/mmm", "property": "surface energy and work function", "of": {"face": "(0 0 1)", "terminations": ["Au, with Al at 1.38 Å beneath it as cut", "Au, with Al at 1.38 Å beneath it as cut"]}, "method": {"name": "r²SCAN on a slab", "program": "dft"}, "notes": ["The cut breaks 35.9 Au–Au (2.89 Å) and 18.0 Au–Al (3.04 Å) bonds per nm², for the two new faces together.", "The slab's two sides end in the same planes, but their atoms may lie differently, so its energy and stress are their means, and any pair of numbers has one for each.", "The slab is bare and stoichiometric. A learned potential (PET-OMat) chose its cut and starting positions, from which r²SCAN relaxed it.", "The values leave out spin–orbit coupling.", "The remaining notes are on the crystal's structure and ground state.", "A real form can lie above another if it is made at high pressure or temperature. DFT can also misrank two forms, as r²SCAN puts rutile above anatase, and hcp Co above bcc."], "caution": "Some of these results are doubtful; see the notes after them.", "structure": {"cell": {"a": 3.336, "c": 8.829}, "sites": [["Au", "4e", 0, 0, 0.3441], ["Al", "2a", 0, 0, 0]], "relaxed_in": "r²SCAN", "starting_structure": "a calculated one from the Materials Project", "slab": {"atoms": 24, "thickness_A": 17.7, "surface_cell": {"a": 4.72, "b": 4.72, "gamma": 90.0}}}, "values": {"mean_surface_energy_J_per_m2": null, "work_function_eV": null}, "ground_state": {"method": "r²SCAN", "program": "dft", "energy_above_hull_meV_per_atom": 18, "magnetic_order": "none"}, "notes_on_the_results": {"notes": ["More than 3.5 Å below the face, neighbouring atoms move 0.5 Å against each other as the slab relaxes, so it may no longer be a piece of this crystal. So its figures are unreliable, and none is given as a value.", "The remaining notes are on the crystal's structure and ground state.", "Another structure of this formula, one built by analogy in space group Cmc2_1, lies 14 meV per atom below the crystal."], "on_the_method": {"known_error": "None applies, since it gives no value."}}, "run_times": {"this_property": ["The learned potential PET-OMat, first guess at the structure, which DFT may not use (3 atoms): 10 s on 4 vCPUs (AMD EPYC).", "The learned potential PET-OMat, screening and relaxations of candidate slabs, 3 runs (at most 112 atoms): from 39 s (1 face) to 2.6 min (12 faces) on 16 vCPUs (AMD EPYC), summing to 4.7 min.", "r²SCAN relaxation in a fixed cell, 3 runs (cell with vacuum): from 15 s (21 atoms, 64 k-points, 3 steps) to 2.2 min (30 atoms, 48 k-points, 6 steps) on 16 vCPUs, summing to 4.0 min.", "r²SCAN single point, 5 runs: from 15 s (21 atoms, 144 k-points, cell with vacuum) to 88 s (24 atoms, 144 k-points, cell with vacuum) on 16 vCPUs, summing to 3.4 min.", "r²SCAN single point (3 atoms, 4,032 k-points): 22 s on 4 vCPUs (AMD EPYC).", "Together these used 3.3 vCPU-hours.", "These runs were for 3 cuts of its faces together."]}}